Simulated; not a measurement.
{"formula": "Sr3YFeO6", "space_group": "R-3c", "property": "orbital make-up of the electronic states", "method": {"name": "r²SCAN+U (U = 2.5 eV on Fe), with Löwdin's projections of the states", "program": "our DFT code", "known_error": "In our tests on eleven compounds of Cr to Ni, VASP's U, which acts on other orbitals than our DFT code's, gave the d states 1 to 9 points more of the valence edge, in one made the lowest empty state another band's, and moved the d states' centre up by up to 0.4 eV and the anion's p down by up to 0.6 in the five where those were compared, while another choice of orbitals often changes a share by 10 to 60% of itself."}, "notes": ["Our DFT code projects the states on free atoms' orbitals, made orthogonal by Löwdin's method, and our own script averages over energy, so counts and shares are approximate.", "A shell's centre is the mean energy of the middle 80% of its filled states, over all its element's atoms, and its marks are the means around their 10% and 90% points. Its count includes its share of the bonds, so a formally empty shell has one too.", "What a shell has below the lowest energy that is counted, as in the 2s bands of N, O and F, is left out, so its count can be short.", "Energies are from the valence-band top, and states are counted down to −12 eV. A shell may have gaps between its marks, so its centre is a mean and needn't be a level. Weight in a distant band can pull a mark far out, and the centre too.", "The U lowers the filled states of the shell that it acts on and raises the empty ones, so these figures depend on its size.", "The shares of the highest filled and the lowest empty state are means over any states that are degenerate with them. Those within 0.3 eV can differ, since a flatter band nearby can outweigh that state.", "The rest of the states lies in shells that aren't named, such as most elements' outer s, or in no orbital, as between the atoms. Most metals' empty p shells aren't projected on, so their neighbours' counts and shares take in part of that weight.", "The empty d shell of Sr is projected on for the shares, and not for the counts.", "The d shells of Sr and Y are wide enough to take in part of the neighbours' states, so their weight in the filled states can be too high.", "The remaining notes are on the crystal's structure and ground state.", "In our tests on oxides, the gap in r²SCAN with a U missed measured ones by 0.5 eV on average, and was about as often too wide as too narrow.", "r²SCAN+U can choose the wrong magnetic order, or give one to a crystal that really has none."], "structure": {"cell": {"a": 9.804, "c": 11.37}, "sites": [["Sr", "18e", 0.3664, 0, 0.25], ["Fe", "6b", 0, 0, 0], ["Y", "6a", 0, 0, 0.25], ["O", "36f", 0.021, 0.176, 0.3889]], "relaxed_in": "r²SCAN+U (U = 2.5 eV on Fe)", "starting_structure": "a guess, made by putting other elements into a known structure and scaling its cell"}, "values": {"filled_shells": {"Fe 3d": {"electrons_per_atom": 5.7, "centre_eV": -5.46, "lower_mark_eV": -6.2, "upper_mark_eV": -1.7}, "Y 4d": {"electrons_per_atom": 1.3, "centre_eV": -2.52, "lower_mark_eV": -3.9, "upper_mark_eV": -1.3}, "O 2p": {"electrons_per_atom": 5.2, "centre_eV": -1.9, "lower_mark_eV": -3.4, "upper_mark_eV": -0.7}}, "shares_within_0.3_eV_of_the_valence_band_top_percent": {"O 2p": 77, "Fe 3d": 15, "Sr 4d": 4, "the rest": 4}, "shares_within_0.3_eV_of_the_conduction_band_bottom_percent": {"Fe 3d": 78, "O 2p": 9, "Y 4d": 6, "Sr 4d": 4, "the rest": 2}, "shares_of_the_highest_filled_state_percent": {"O 2p": 78, "Fe 3d": 15, "Sr 4d": 4, "the rest": 3}, "shares_of_the_lowest_empty_state_percent": {"Fe 3d": 74, "O 2p": 9, "Y 4d": 8, "Sr 4d": 5, "the rest": 3}}, "ground_state": {"method": "r²SCAN+U", "program": "our DFT code", "energy_above_hull_meV_per_atom": 27, "magnetic_order": "antiferromagnetic"}, "run_times": {"this_property": ["Our DFT code, r²SCAN+U single point with density of states, 2 runs (44 atoms, 4×4×4 k-mesh, 7×7×7 k-mesh for the density of states, spin-polarised): 6.8 to 7.4 min each on 16 vCPUs (AMD EPYC).", "Of these, the runs added for the analysis of the shells (methods run: r²SCAN+U) used 1.8 vCPU-hours.", "Of these, the runs added for the analysis of the band edges (methods run: r²SCAN+U) used 2.0 vCPU-hours.", "A calculation may also rest on runs that weren't added for it."]}}